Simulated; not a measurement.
{"formula": "Mo2IrPd", "space_group": "Pmm2", "property": "optical response and colour of a metal", "method": {"name": "r²SCAN", "program": "dft", "known_error": "In our tests on 21 metals, its reflectance near 633 nm missed the measured one by 4 percentage points in the median, but by 19 to 28 in copper, TiN and AuAl₂, and in an earlier test by 38 in VN."}, "notes": ["The spectrum is that of independent particles, without local fields or spin–orbit coupling. The free electrons' damping isn't calculated, but taken as 0.1 eV. The transitions between bands are smeared by 0.1 eV, and their lifetimes, which would smooth peaks and dips, are left out.", "A reflectance is a flat surface's at normal incidence, and the colour is that of its mirror reflection in daylight. They and ε are means over polarisations. The film is free-standing and has that mean ε, and the sunlight is AM1.5G. The sphere is far smaller than the wavelength, and a value for a range is a mean over photon energy. The dip is the lowest clear local minimum from 390 to 750 nm, and its place is only rough.", "The lowest plasmon is taken as the first energy at which ε₁ rises through zero with an ε₂ under 2, or under 5 if that zero is sharp. The strongest peak of energy loss can lie far higher. Over 8 eV ε₁ often grazes zero, so the plasmon can be many eV wide, and another zero could have counted. Its energy hasn't been tested against measurement."], "values": {"unscreened_plasma_energy_of_free_electrons_eV": 5.49, "least_unscreened_plasma_energy_over_polarisations_eV": 4.49, "polarisation_of_plasmon_and_onset": "along a", "lowest_plasmon_eV": 10.8, "interband_onset_eV": null, "reflectance_percent": {"450 nm": 61, "550 nm": 60, "633 nm": 59, "650 nm": 59}, "permittivity_at_633_nm": {"ε1": 8.2, "ε2": 32}, "dip_in_reflectance": {"wavelength_nm": 740, "reflectance_percent": 57}, "interband_ε2": {"0.5 eV": 73, "0.75 eV": 69, "1 eV": 52, "1.25 eV": 34, "1.5 eV": 31, "2 eV": 32, "3 eV": 28, "5 eV": 11}, "colour_CIELAB": {"L*": 82, "a*": -1, "b*": -1, "C*": 1}, "sunlight_absorbed_by_an_opaque_piece_percent": 36, "daylight_through_a_10_nm_film_percent": 12, "width_of_hyperbolic_range_eV": 0.0, "absorption_of_a_small_sphere_in_water_um2_per_um3": {"400 to 700 nm": 7.7, "700 to 1350 nm": 3.9}, "mean_interband_ε2_from_800_to_2500_nm": 50}, "structure": {"cell": {"a": 2.747, "b": 4.435, "c": 4.864}, "sites": [["Mo", "1a", 0, 0, 0], ["Mo", "1b", 0, 0.5, 0.3355], ["Ir", "1c", 0.5, 0, 0.5], ["Pd", "1d", 0.5, 0.5, 0.8374]], "relaxed_in": "r²SCAN", "starting_structure": "a calculated one from the Open Quantum Materials Database"}, "ground_state": {"method": "r²SCAN", "program": "dft", "energy_above_hull_meV_per_atom": 41, "magnetic_order": "none"}, "notes_on_the_results": {"notes": ["The free electrons' plasma energy is 5.49 eV (6.5 along a, 5.3 along b and 4.5 along c). The plasmon is given for light polarised along a, where the crystal conducts best. That polarisation's ε₁ first rises through zero at 1.39 eV, but with an ε₂ of 35 that is too damped to count as a plasmon. The lowest zero that is sharp, or has little loss, is the plasmon at 10.80 eV.", "For light polarised along a, the ε₂ of the transitions between bands is already over 1 at 0.3 eV, the lowest energy that is looked at, so no onset is given. A clear window, in which it stays under 1 just above the plasmon, is looked for only where the plasmon lies under 5 eV.", "At 633 nm, depending on the polarisation, it reflects 63% along a, 60% along b and 53% along c, a contrast of 9 points by the unrounded values.", "The absorption of a small sphere of it in water has no strong, clear peak between 0.5 and 5 eV, but rises to 39 μm² per μm³ by 5 eV. The sphere's plasmon needs ε₁ near −3.5 and a small ε₂.", "From 1.99 eV to 2.73 eV, ε₁ is negative for one polarisation and positive for another, and that is the widest of several such stretches. But to count as hyperbolic it has to be larger in size than ε₂ in both, and no such range is 0.05 eV wide. Within that stretch it comes nearest at 2.56 eV, where ε is 2.1 + 28i along a, −2.0 + 32i along b and 8.1 + 45i along c."]}, "run_times": {"this_property": ["r²SCAN single point with independent-particle optics (4 atoms, 924 k-points, 462-point k-mesh for the optics, 72 bands, k·p interpolation between the k-points): 67 s on 4 vCPUs (AMD EPYC)."]}}